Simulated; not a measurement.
{"formula": "Cs2TlPCl6", "space_group": "Fm-3m", "property": "band gap", "method": {"name": "HSE06, without phonons or spin–orbit coupling, but for the values that name the coupling", "program": "dft", "known_error": "In our tests on ten halides of Tl or Pb, HSE06 without spin–orbit coupling missed the measured gap by 0.3 eV on average, either way."}, "notes": ["The change that spin–orbit coupling makes to the gap is from HSE06 made self-consistent with it.", "In our tests on five halides of Tl or Pb, HSE06's gap with the coupling was 0.4 to 1.0 eV narrower than the measured one."], "structure": {"cell": {"a": 10.714}, "sites": [["Cs", "8c", 0.25, 0.25, 0.25], ["Tl", "4a", 0, 0, 0], ["P", "4b", 0.5, 0.5, 0.5], ["Cl", "24e", 0.275, 0, 0]], "relaxed_in": "r²SCAN+rVV10", "starting_structure": "a calculated one from the Alexandria database"}, "values": {"band_gap_eV": 1.44, "gap_type": "direct", "valence_top_at": "Γ", "conduction_bottom_at": "Γ", "least_direct_gap_eV": 1.44, "band_gap_with_spin_orbit_eV": 1.02, "least_direct_gap_with_spin_orbit_eV": 1.02}, "ground_state": {"method": "r²SCAN+rVV10", "program": "dft", "energy_above_hull_meV_per_atom": 44, "band_gap_eV": 1.08, "band_gap_with_spin_orbit_eV": 0.67, "magnetic_order": "none"}, "run_times": {"this_property": ["HSE06 single point, 2 runs (10 atoms): 7 s (4×4×4 k-mesh) and 8 s (16 k-points) on 16 vCPUs.", "HSE06+SOC single point (10 atoms, 16 k-points): 27 s on 16 vCPUs (Intel Xeon).", "Together these used 11 vCPU-minutes."]}}